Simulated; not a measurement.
{"formula": "KPbVO4", "space_group": "Pnma", "property": "lattice thermal conductivity", "of": {"temperature_K": 300}, "method": {"name": "harmonic phonons by finite displacements in r²SCAN", "program": "Our DFT code for the forces and phonopy 4.13 for the interpolation, with our own scripts for the force constants and sums", "known_error": "In our tests of r²SCAN, 11 of 136 crystals with a measured structure had an imaginary mode, and in 7 crystals whose lowest mode was at 20i to 73i cm⁻¹, VASP's lay within 9 cm⁻¹ of it."}, "notes": ["The vibrations are calculated without spin–orbit coupling, which can shift them with such heavy atoms.", "The remaining notes are on the crystal's structure and ground state.", "In a chromate or an alkali metal's vanadate, the gap in r²SCAN can be too wide, as four were by 15 to 23% in our tests.", "With spin–orbit coupling a gap in r²SCAN is usually too narrow, so it needn't be nearer the real one than the gap without."], "caution": "Some of these results are doubtful; see the notes after them.", "structure": {"cell": {"a": 7.733, "b": 5.769, "c": 10.105}, "sites": [["K", "4c", 0.1839, 0.25, 0.0951], ["Pb", "4c", 0.0114, 0.25, 0.7178], ["V", "4c", 0.2502, 0.25, 0.4222], ["O", "4c", 0.0386, 0.25, 0.3859], ["O", "4c", 0.2764, 0.25, 0.5936], ["O", "8d", 0.1538, 0.5066, 0.8581]], "relaxed_in": "r²SCAN", "starting_structure": "a calculated one from the Materials Project"}, "values": {"conductivity_W_per_m_K": null}, "ground_state": {"method": "r²SCAN", "program": "our DFT code", "energy_above_hull_meV_per_atom": 0, "magnetic_order": "none"}, "notes_on_the_results": {"notes": ["No conductivity was calculated, since the Boltzmann equation needs every phonon to be real.", "There are imaginary modes at 4 of the 8 wavevectors that were calculated. The lowest calculated mode is 24i cm⁻¹ at Γ. It has 55% of its kinetic energy on Pb and 32% on O, and moves the atoms mostly along b. O moves furthest. So the crystal would probably distort at 0 K, unless zero-point motion prevents it. Heat can make such a structure stable, which harmonic phonons can't show."]}, "run_times": {"this_property": ["Our DFT code, r²SCAN single point (28 atoms, 32 k-points): 30 s on 4 vCPUs (AMD EPYC).", "Our DFT code, r²SCAN single point, 109 runs: from 13 s (28 atoms, 32 k-points) to 34 s (56 atoms, 16 k-points) on 16 vCPUs (AMD EPYC), summing to 42 min.", "Our DFT code, r²SCAN DFPT permittivity and Born charges with their ground state (28 atoms, 24 k-points, further k-points of its own for the field's response): 25 s on 16 vCPUs (AMD EPYC).", "phonopy, phonon spectrum and thermal properties from given force constants (28 atoms): 6 s on 4 vCPUs (AMD EPYC).", "phonopy, phonon density of states from given force constants (28 atoms): 2 s on 4 vCPUs (AMD EPYC).", "Together these used 11 vCPU-hours."]}}